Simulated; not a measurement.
{"formula": "LaY2TaO7", "space_group": "Cmcm", "property": "Seebeck coefficient against doping and temperature", "of": {"carriers": "holes"}, "method": {"name": "Boltzmann equation at a constant relaxation time, on HSE06's bands with spin–orbit coupling, as our own script fitted them to its levels and r²SCAN's", "program": "The DFT code and BoltzTraP2 26.3.1", "known_error": "In our only tests with gaps over 1 eV in r²SCAN, on three oxides and TiCoSb, whose gaps reach 2.2 eV, it fell short of all 14 measured coefficients, typically by a third."}, "notes": ["BoltzTraP2 interpolated the bands from 140 k-points that symmetry leaves distinct, and misses further points near the edges by about 1 meV.", "Each mass is that of one parabolic band with as many holes and the same conductivity or Seebeck coefficient.", "The values without an axis are for grains of all orientations side by side.", "While one sign of carrier conducts, the coefficient depends on how the relaxation time changes with energy, and not on its length. The second set of values has scattering in proportion to the density of states, which in doped crystals missed measurements by more, nearly always falling short, and sometimes had the wrong sign.", "The highest power factor is sought among the dopings of 10¹⁷ to 10²¹ per cm³ that give the coefficient the carriers' own sign, and leave the Fermi level within 0.5 eV of the gap.", "Doping only moves the Fermi level in the static crystal's bands, which is crude at 10²¹ per cm³. Phonon drag and polarons are left out, and whether the crystal can be so doped or so heated isn't calculated.", "The remaining notes are on the crystal's structure and ground state.", "In a wide-gap oxide of Ti, V, Nb, Ta, Mo or W, the gap in r²SCAN is typically 0 to 15% below the measured edge of absorption, by our tests."], "values": {"net_doping_per_cm3": [1e+18, 1e+19, 1e+20, 1e+21], "seebeck_coefficient_microvolt_per_K": {"300 K": [578, 381, 191, 62], "600 K": [673, 475, 281, 118], "900 K": [738, 540, 343, 164]}, "seebeck_coefficient_with_scattering_by_density_of_states_microvolt_per_K": {"300 K": [529, 333, 150, 1], "600 K": [611, 413, 218, 38], "900 K": [665, 467, 270, 82]}, "seebeck_coefficient_by_axis_microvolt_per_K": {"a": {"300 K": [577, 379, 190, 62], "600 K": [673, 475, 281, 119], "900 K": [736, 538, 342, 161]}, "b": {"300 K": [591, 393, 202, 78], "600 K": [691, 493, 298, 135], "900 K": [757, 559, 362, 181]}, "c": {"300 K": [572, 375, 185, 43], "600 K": [658, 460, 264, 97], "900 K": [722, 524, 328, 150]}}, "conductivity_over_relaxation_time_1e18_per_ohm_m_s": {"300 K": [0.017, 0.17, 1.7, 14], "600 K": [0.015, 0.15, 1.4, 11], "900 K": [0.011, 0.11, 1.0, 8.5]}, "conductivity_over_relaxation_time_by_axis_1e18_per_ohm_m_s": {"a": {"300 K": [0.03, 0.3, 3.0, 25], "600 K": [0.026, 0.26, 2.6, 20], "900 K": [0.019, 0.19, 1.9, 15]}, "b": {"300 K": [0.0085, 0.086, 0.88, 9.0], "600 K": [0.0084, 0.084, 0.84, 7.5], "900 K": [0.0067, 0.067, 0.66, 5.8]}, "c": {"300 K": [0.012, 0.12, 1.1, 8.3], "600 K": [0.0093, 0.092, 0.89, 6.3], "900 K": [0.0062, 0.062, 0.6, 4.6]}}, "fermi_level_below_the_valence_band_top_eV": {"300 K": [-0.11, -0.05, 0.02, 0.17], "600 K": [-0.28, -0.16, -0.03, 0.13], "900 K": [-0.49, -0.31, -0.12, 0.08]}, "conductivity_mass_in_electron_masses": {"300 K": [1.7, 1.7, 1.7, 2.0], "600 K": [1.9, 1.9, 2.0, 2.5], "900 K": [2.7, 2.7, 2.7, 3.3]}, "seebeck_mass_in_electron_masses": {"300 K": [1.9, 1.9, 1.9, 2.1], "600 K": [2.0, 2.0, 2.0, 2.2], "900 K": [2.2, 2.2, 2.2, 2.3]}, "highest_power_factor_over_relaxation_time_1e10_W_per_m_K2_s": {"300 K": 6.5, "600 K": 17, "900 K": 23}, "doping_at_that_power_factor_per_cm3": {"300 K": 2e+20, "600 K": 6e+20, "900 K": 9e+20}, "seebeck_coefficient_at_that_power_factor_microvolt_per_K": {"300 K": 138, "600 K": 149, "900 K": 172}, "gap_of_these_bands_eV": 5.23}, "structure": {"cell": {"a": 7.535, "b": 10.581, "c": 7.6}, "sites": [["La", "4a", 0, 0, 0], ["Y", "8g", 0.2333, 0.266, 0.25], ["Ta", "4b", 0, 0.5, 0], ["O", "4c", 0, 0.1451, 0.25], ["O", "4c", 0, 0.4384, 0.25], ["O", "4c", 0, 0.8614, 0.25], ["O", "16h", 0.1919, 0.3741, 0.5317]], "relaxed_in": "r²SCAN", "starting_structure": "a guess, made by putting other elements into another crystal's structure, and relaxing or resizing it with learned potentials"}, "ground_state": {"method": "r²SCAN", "program": "dft", "energy_above_hull_meV_per_atom": 0, "magnetic_order": "none"}, "notes_on_the_results": {"notes": ["The bands are r²SCAN's, corrected by a fit to HSE06's own levels at 38 k-points. Near the edges the fit misses a point that is left out of it by about 4 meV, on average.", "The bands have a gap of 5.23 eV, against a gap of 4.13 eV in r²SCAN with spin–orbit coupling. HSE06 places f bands only roughly, so these results would be unreliable if the narrow f bands of La lay near a band edge, which this calculation doesn't tell.", "Within 0.3 eV of their top, the valence bands have maxima at the zone-boundary point k = (0, 1, 0) (one valley), at the zone-boundary point k = (0, 1, 0) (one valley, 0.20 eV lower), at Γ (one valley, 0.20 eV lower) and at Γ (one valley, 0.29 eV lower). Here k is in the reciprocal axes of the conventional cell. Valleys with a barrier of under 15 meV between them count as one."]}, "run_times": {"this_property": ["r²SCAN+SOC single point with band energies, 6 runs (22 atoms, 36 k-points): from 16 s (bands at 9 k-points) to 44 s (bands at 64 k-points) on 16 vCPUs (AMD EPYC), summing to 2.7 min.", "Gaussian-process model of a hybrid's correction to the bands, 3 runs: 1 to 2 s each on 4 vCPUs (AMD EPYC), summing to 5 s.", "HSE06+SOC single point with band energies, 5 runs (22 atoms, 3×3×3 k-mesh, bands at 6 k-points, light settings): 68 to 85 s each on 32 vCPUs (AMD EPYC), summing to 6.5 min.", "BoltzTraP2, band interpolation and Boltzmann transport (22 atoms, 21 bands, 140 irreducible k-points): 6 s on 4 vCPUs (AMD EPYC).", "BoltzTraP2, band interpolation and search for valleys (22 atoms, 21 bands, 140 irreducible k-points): 3 s on 4 vCPUs (AMD EPYC).", "Together these used 4.2 vCPU-hours."]}}